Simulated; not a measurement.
{"film": "amorphous In–Ga oxide (In:Ga = 1:5)", "defect": "two H in an oxygen vacancy", "method": "Plane-wave PAW DFT in VASP 6.6.1, with the potentials In_d, Ga_d_GW, Zn, O and H, at 450 eV, in a periodic amorphous cell of about 72 metal atoms, made self-consistent at the one k-point (¼, ¼, ¼). Each run begins with a rough one in PBEsol, which in a charged cell gives a BRMIX warning, as it starts from neutral atoms. Every run is a single point at a structure that r²SCAN relaxed in our DFT code, in a cell that a learned potential had quenched. A defect's structure is a minimum from a search about one site. It needn't be the lowest there, nor its charge the stable one. The cell has one defect for about 100 O, and a uniform background cancels any charge. Its O are matched to the perfect film's by the least movement, which also names any vacant site, and a distance from the defect is from the nearest of that site and its H. r²SCAN and LAK are meta-GGAs, and HSE06 is a screened hybrid. A shift is a core electron's binding energy, as XPS sees it, less its element's mean in the perfect cell. An initial-state shift has no hole, and is that of the depth of r²SCAN's 1s level, for the metals too. A shift with the hole comes from the cost in total energy of taking an electron from one atom's O 1s, In 3d, Ga 2p or Zn 2p shell and out of the cell, while the valence electrons relax, without spin, and the atoms and the other core electrons are held. That cost less the 1s level's depth is set against its mean over eight O, or two atoms of that metal, drawn at random from the perfect cell, and the difference is added to the initial-state shift. A defect's cell is aligned with the perfect one on the levels of the half of the atoms that lie furthest from the defect. The atoms described are any hydroxyl's O, the nearest metal to any H on metal and, where electrons are trapped, the nearby metal or pair of metals whose spheres gain most s electrons in r²SCAN. Beside an H, those must also match the metals that hold the electrons in our DFT code. If that leaves no O or no metal, the most changed one is added, which is that within 4 Å whose 1s level the defect moves most, up or down. In, Ga and Zn count as bonded to O within 2.65, 2.35 and 2.5 Å, and to H within 2.45, 2.2 and 2.25, and H to O within 1.3.", "film's_making": "The film is modelled by 8 cubic, periodic and stoichiometric cells of 180 atoms, with no surface and no hydrogen of their own. A learned potential cooled each from a melt, at 10 K/ps from 1,900 to 700 K, at no pressure. r²SCAN relaxed the cells to zero pressure, though a cube keeps a shear stress of about 1 GPa, and aged them: it put a vacancy (neutral, and +2) or a proton at each O, or a hydride beside each metal atom, relaxed, undid that and relaxed again, and kept any form that was over 0.04 eV lower with no O–O or metal–metal bond. A wider search can still find lower ones. A sputtered or ALD film isn't made so, and its structure may differ.", "known_errors": "An initial-state shift can have the wrong sign beside a defect: in our first 450 or so defects, r²SCAN's hole added 0.4 to 1.0 eV at a hydroxyl, and took 0.3 to 1.0 eV from a metal with trapped electrons, 0.2 ± 0.1 from a hydride's metal and 0.1 ± 0.2 from an O beside a vacancy. Beside a charged defect that was alone, with no free carriers, the shifts would be roughly 0.2 eV higher for each positive charge and lower for each negative one, which can be 100% of them, and that isn't added. The few drawn atoms leave the zero of the shifts with a hole unsure by about 0.04 eV, or 8% of a shift of 0.5 eV. In five defects' cells, a cutoff of 600 eV or four k-points moved r²SCAN's shifts by at most 0.01 eV, or 2% of their mean size. Between gases, such shifts were within about 5% of those of PySCF with all electrons, though each metal had only two or three gases. No larger cell was tried, and no second code has repeated a film.", "lab_check": "Against hydroxyls' measured O 1s shifts in eight crystalline hydroxides and oxyhydroxides, r²SCAN's were 14% (0.16 eV) off on average, mostly too small, which passes our bar of 25%. LAK's and HSE06's were 12% off. In amorphous InGaZnO₄, ZnGa₂O₄ and ZnAl₂O₄, seven separations of O 1s from a metal's line, less the same in that metal's own oxide, were 92% (0.23 eV) off in r²SCAN, which misses that bar, though the sources themselves scatter by 0.1 to 0.3 eV. The shifts of metal–metal bonds in GaSe and InSe had the right sign and were 33% too small, but are too few for a test. No shift at a vacancy or a hydride was checked.", "series": "XPS shifts: pairs of H in oxygen vacancies in amorphous In–Ga oxide (In:Ga = 1:5)", "cell": {"name": "cell 2, site 98", "atoms_with_no_defect": "In12 Ga60 O108", "side_Å": 12.98, "film's_density_g/cm³": 5.5}, "charge": "0", "hydrogen_is": "two H on metals", "metals_about_the_vacant_site_in_the_perfect_film": "Ga3", "atoms_within_4_Å_of_the_defect_or_described_below,_by_their_numbers_in_this_cell,_xyz_in_Å": "the vacant site: 1.34 1.02 0.20; H 179: 0.00 0.00 0.00; H 180: 1.37 1.57 0.01; Ga 62: 2.20 2.82 0.34; Ga 66: 0.67 -0.02 -1.43; Ga 38: -0.32 0.25 1.95; O 178: -1.30 1.53 0.86; O 79: 1.58 -1.64 -0.63; O 120: -2.19 -1.13 -0.25; O 161: 0.05 1.67 -2.15; O 82: 0.09 -1.57 1.98; O 77: 3.90 1.79 0.64; O 95: 0.57 4.10 0.09; Ga 17: -2.76 0.70 -0.11; O 156: -0.34 -1.20 -2.63; O 133: 2.26 3.43 2.12; In 2: 0.22 -2.92 0.37; O 81: 1.06 0.77 3.13; O 119: 2.84 2.31 -2.45; Ga 41: -0.83 3.29 1.01; O 72: 2.10 -0.25 -2.69; Ga 39: -1.83 -1.95 -1.85; O 104: 3.49 4.06 -0.36; Ga 44: 1.25 2.49 -3.30; O 127: -2.68 0.83 -2.06; Ga 67: 3.38 -1.75 -0.82; Ga 21: 3.87 0.74 -2.61; O 118: -1.48 0.58 3.45; Ga 54: -1.61 2.18 -2.68; Ga 36: 4.87 0.98 1.93", "atoms": [{"line": "O 1s of atom 118", "is": "the most changed O within 4 Å", "neighbours_(and_how_many_O_each_metal_has)": "Ga at 1.86 Å (5 O), Ga at 1.93 Å (4 O), In at 2.07 Å (6 O)", "from_the_defect_Å": 3.8, "in_the_perfect_film": "Ga at 1.85 Å (5 O), In at 2.04 Å (6 O), In at 2.24 Å (6 O)", "moved_from_there_Å": 0.75, "initial-state_shift_in_r²SCAN_eV": -0.39, "of_which_the_change_from_the_perfect_film_eV": 0.32, "shift_with_the_hole_eV": {"r²SCAN": -0.45, "LAK": -0.44, "HSE06": -0.45}}, {"line": "Ga 2p of atom 66", "is": "the nearest metal to an H on metal", "neighbours": "O at 1.93, 1.94, 1.97 and 2.03 Å; H at 1.58 Å; nearest metal Ga at 2.73 Å", "from_the_defect_Å": 1.58, "in_the_perfect_film": "O at 1.88, 1.90, 1.92, 1.96 and 2.02 Å; nearest metal Ga at 2.77 Å", "moved_from_there_Å": 0.24, "initial-state_shift_in_r²SCAN_eV": -0.18, "of_which_the_change_from_the_perfect_film_eV": -0.23, "shift_with_the_hole_eV": {"r²SCAN": -0.44, "LAK": -0.46, "HSE06": -0.48}}, {"line": "Ga 2p of atom 62", "is": "the nearest metal to an H on metal", "neighbours": "O at 1.89, 1.92, 2.01 and 2.08 Å; H at 1.53 Å; nearest metal Ga at 2.77 Å", "from_the_defect_Å": 1.53, "in_the_perfect_film": "O at 1.91, 1.91, 1.95, 1.96 and 2.02 Å; nearest metal Ga at 2.78 Å", "moved_from_there_Å": 0.1, "initial-state_shift_in_r²SCAN_eV": -0.51, "of_which_the_change_from_the_perfect_film_eV": -0.44, "shift_with_the_hole_eV": {"r²SCAN": -0.63, "LAK": -0.64, "HSE06": -0.68}}], "other_atoms_within_4_Å": {"columns": "the atom (and its neighbours), its distance from the defect in Å, its initial-state shift in r²SCAN, and the change in that from the perfect film, in eV", "rows": ["Ga 38 (4 O and 1 H, was 4 O) 1.99 0.29 0.04", "O 178 (Ga3) 2.18 0.55 -0.04", "O 79 (InGa2) 2.37 -0.51 -0.19", "O 120 (InGa2) 2.48 0.24 -0.11", "O 161 (Ga3) 2.53 -0.02 -0.07", "O 82 (InGa2) 2.53 -0.18 -0.16", "O 77 (Ga3) 2.62 -0.90 -0.19", "O 95 (Ga3) 2.65 -0.12 -0.31", "Ga 17 (5 O) 2.85 0.19 0.01", "O 156 (Ga3) 2.91 0.01 -0.05", "O 133 (InGa2) 2.95 -0.41 -0.09", "In 2 (5 O) 2.95 0.24 0.00", "O 81 (InGa2) 2.95 -0.43 -0.18", "O 119 (Ga3) 2.95 -0.14 -0.13", "Ga 41 (4 O) 2.96 0.18 -0.09", "O 72 (Ga3) 3.25 -0.35 -0.06", "Ga 39 (4 O) 3.25 0.18 -0.03", "O 104 (Ga3) 3.28 -0.15 -0.03", "Ga 44 (4 O) 3.43 -0.14 -0.07", "O 127 (InGa2) 3.48 -0.12 0.00", "Ga 67 (4 O) 3.59 -0.21 -0.14", "Ga 21 (5 O) 3.71 -0.16 -0.02", "Ga 54 (4 O) 3.81 -0.02 0.05", "Ga 36 (4 O) 3.93 0.01 -0.10"]}, "initial-state_shifts_in_r²SCAN_of_the_cell's_107_O": {"mean_change_from_the_perfect_film_of_the_15_within_4_Å_eV": -0.09, "greatest_eV": {"here": 1.08, "at_the_same_sites_in_the_perfect_film": 1.13}, "number_over_+0.8_eV": {"here": 3, "at_the_same_sites_in_the_perfect_film": 2}}, "mean_seconds_for_one_hole_on_16_vCPUs,_with_the_last_two_starting_from_r²SCAN's_orbitals": {"the start in PBEsol": 198, "r²SCAN": 290, "LAK": 357, "HSE06": 2446}, "run_times": ["r²SCAN ground state, with core levels and field gradients, in VASP, 2 runs (180 to 181 atoms): 622 to 657 s each on 16 vCPUs (AMD EPYC, Intel Xeon).", "single points with a core hole in r²SCAN, then LAK, then HSE06, in VASP, 3 runs (181 atoms): 2,814 to 3,837 s each on 16 vCPUs (AMD EPYC, Intel Xeon).", "LAK ground state, with core levels and field gradients, in VASP (181 atoms): 1,643 s on 16 vCPUs (AMD EPYC).", "HSE06 ground state, with core levels and field gradients, in VASP (181 atoms): 2,728 s on 16 vCPUs (AMD EPYC)."]}